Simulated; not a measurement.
{"material": "amorphous SiO₂/largely crystalline HfO₂ with an oxide layer of 50% Nb and 50% Zr", "family": "dipole layers between amorphous silica and largely crystalline hafnia", "design": {"dopant": "Nb", "codopant": "Zr", "share": 50}, "added_cations_1e14_per_cm2": {"Nb": 3.63, "Zr": 3.63}, "method": "Learned potentials made this structure. NEP89 quenched the two films, and PET-MAD relaxed them, and then, with every mass set to 25 u, melted the middle of the stack at 5000 K, held it at 3200 K for 4.5 ps, cooled it to 1400 K in 9 ps and then to 100 K, and relaxed it. r²SCAN at 500 eV (PAW, Γ point, dipole correction) then relaxed it for up to 12 steps, towards 0.12 eV/Å. Atoms tagged 0 stayed where the potentials put them, and those tagged 2 moved as one body. The undoped stacks' and crystalline oxides' values were calculated beforehand in the DFT code, with the same PAW files. A threshold shift is the vacuum step of a blank, which is the same stack with a layer of HfO₂, less this stack's.", "check_against_measurements": "This method missed its check: for six elements, differences between mean shifts were 0.32 V off, where 0.25 was allowed and predicting no change gives 0.44. That supports a large change's direction, and not its size. The other quantities are unchecked. No measured shift was compared for Nb. No measured shift was compared for Zr.", "limits": "There is no silicon channel, gate metal or fixed charge, and the layer was put at the interface by hand. The potentials have no explicit long-range electrostatics. PET-MAD's energies favour large dipoles more than r²SCAN's do, so it probably exaggerates differences between layers. The slab's free faces can set its gap. The melt's height is fixed by an assumed volume for each oxide, which the added thickness mostly repeats.", "note": "This is one small glass. Its step scatters from glass to glass by 0.6 to 1.2 V, depending on the layer, so only the mean of many is a prediction. A state's shares are as the DFT code divides it among the atoms, and another division would give other shares.", "zero_of_the_shifts": "The blank only adds HfO₂ to HfO₂, which should shift nothing, yet its vacuum step lies 0.26 ± 0.05 V from that of the stack with no layer, for an unknown cause. So the zero of these shifts is unsure by about that much, and those from the blank were mostly more negative than the measured ones. This layer's mean shift is negative from the blank and positive from the stack with no layer, so the calculation doesn't show which way it moves a threshold.", "threshold_shift_of_all_cells_V": {"mean": -0.132, "standard_error": 0.067, "cells": 126, "mean_from_the_stack_with_no_layer": 0.133}, "r2SCAN": {"vacuum_step_hafnia_less_silica_eV": -1.908, "slab_gap_eV": 3.332, "highest_filled_state_shares": {"Si": 0.0, "O": 0.94, "Hf": 0.06, "Zr": 0.0, "Nb": 0.0}, "lowest_empty_state_shares": {"Si": 0.0, "O": 0.36, "Hf": 0.04, "Zr": 0.03, "Nb": 0.57}, "threshold_shift_V": 0.399, "largest_force_left_eV_per_angstrom": 0.093, "dopants": {"Nb": {"effective_coordination_number": 5.16, "oxygen_bond_angstrom": 1.947, "share_of_its_oxygens_on_Si": 0.11, "share_of_its_oxygens_on_Hf": 0.67}, "Zr": {"effective_coordination_number": 5.28, "oxygen_bond_angstrom": 2.08, "share_of_its_oxygens_on_Si": 0.16, "share_of_its_oxygens_on_Hf": 0.74}}, "Si_O_Si_bridges": 44, "oxygens_on_one_Si": 8, "O_O_bonds": 0}, "structure_from_the_learned_potentials": {"cell_angstrom": [10.5, 10.5, 30.0], "elements": "Si O O O O O O Si O Si O O Si O Si Si O O O O O O O Si O Si Si Si O Si O O Si O Si O O O Si Si O O O O O O Si Si O O O O O O Si Si O O O O O Si Si O O O O Si O Si O Si O Hf Hf O Hf Hf Hf O O Hf Hf O O Hf Hf O Hf O O O O O O O Hf O Hf Hf O O O Hf O O O O O O Hf O O Hf O O O Hf O O O Hf O O O Hf O Hf O O O O O O O Hf Hf O Hf Hf O O O O O O Zr Zr O O Zr O Zr O O O O O Nb Nb Nb O O O O O Nb O O O", "tags": "00010101010100010110011010101001110000010110100111100011001011001011111012222121222122121121212221111221221122111111122222211221112121211221211111111111111111111111111111", "positions_angstrom": [[4.192, 7.309, 6.482], [10.113, 2.678, 7.158], [5.676, 0.878, 5.36], [3.744, 4.569, 12.366], [7.445, 2.252, 6.865], [4.223, 7.021, 12.878], [2.158, 2.069, 6.636], [6.172, 9.499, 11.377], [2.629, 6.923, 6.254], [1.481, 1.259, 12.427], [1.363, 6.406, 8.582], [2.297, 6.402, 11.096], [7.486, 5.762, 8.816], [6.693, 7.176, 8.703], [5.198, 10.013, 6.179], [8.392, 0.299, 9.996], [8.448, 8.192, 6.615], [7.779, 5.074, 10.227], [9.938, 8.434, 12.513], [10.499, 6.681, 6.214], [5.989, 3.708, 5.492], [3.695, 2.803, 10.551], [0.707, 8.313, 10.283], [3.377, 1.341, 7.432], [9.816, 1.975, 18.772], [1.363, 6.176, 6.954], [6.128, 2.29, 14.033], [5.959, 2.256, 6.242], [5.265, 9.979, 12.674], [1.162, 3.162, 7.318], [6.44, 9.789, 7.2], [8.492, 6.197, 12.392], [1.032, 6.71, 10.135], [9.678, 10.491, 10.928], [8.837, 1.728, 7.462], [5.156, 6.067, 6.122], [8.263, 9.516, 9.018], [6.666, 4.734, 7.862], [5.213, 7.354, 9.32], [9.007, 5.113, 11.315], [4.788, 8.552, 5.576], [3.437, 9.466, 14.691], [4.752, 6.169, 10.339], [4.737, 2.256, 7.342], [6.977, 0.318, 10.819], [1.644, 3.34, 8.873], [6.424, 5.077, 6.268], [4.928, 10.048, 14.258], [5.346, 1.023, 14.884], [0.349, 1.64, 13.474], [2.901, 6.074, 15.473], [8.926, 6.031, 8.133], [8.643, 1.626, 9.07], [3.774, 10.405, 6.848], [3.924, 2.977, 12.139], [8.488, 7.755, 12.688], [4.245, 7.67, 8.079], [7.83, 5.786, 5.767], [5.279, 8.733, 10.256], [1.404, 4.589, 6.631], [9.231, 3.71, 12.034], [0.221, 9.347, 11.441], [8.938, 6.659, 6.622], [8.978, 0.225, 6.85], [8.203, 9.768, 16.352], [2.813, 1.052, 8.929], [10.33, 5.746, 10.614], [2.334, 2.28, 9.858], [1.235, 1.91, 10.959], [3.763, 6.047, 11.665], [7.327, 8.47, 11.833], [8.029, 9.513, 7.408], [4.244, 5.35, 17.669], [9.527, 1.553, 24.214], [4.279, 9.386, 23.113], [0.78, 7.947, 24.637], [6.028, 1.551, 24.214], [9.407, 0.847, 17.021], [9.527, 6.802, 24.213], [4.486, 4.373, 20.887], [2.529, 8.27, 22.82], [7.777, 9.389, 23.116], [2.528, 6.799, 24.21], [2.68, 7.152, 19.178], [0.775, 5.506, 24.579], [0.778, 4.136, 23.111], [5.898, 4.651, 16.604], [7.773, 5.509, 24.586], [2.364, 0.453, 20.519], [1.272, 7.879, 17.282], [7.779, 2.701, 24.64], [5.305, 7.348, 19.95], [6.028, 3.022, 22.824], [5.802, 8.933, 15.084], [7.779, 7.95, 24.64], [4.277, 7.947, 24.639], [7.777, 4.139, 23.114], [9.595, 2.476, 15.919], [7.893, 8.432, 19.25], [6.108, 5.662, 20.551], [0.728, 9.59, 20.863], [2.528, 3.019, 22.819], [4.276, 2.698, 24.638], [9.348, 2.824, 13.854], [7.773, 0.26, 24.588], [9.516, 0.3, 22.629], [0.812, 5.257, 16.767], [2.657, 2.118, 19.412], [0.78, 2.698, 24.638], [2.524, 0.295, 22.628], [4.311, 8.622, 18.848], [7.868, 4.379, 20.884], [6.156, 9.848, 18.894], [0.839, 3.221, 19.471], [7.822, 6.903, 20.586], [4.749, 2.912, 17.127], [2.899, 1.942, 12.912], [0.779, 9.386, 23.112], [9.527, 8.274, 22.825], [6.023, 0.299, 22.628], [0.775, 0.257, 24.581], [4.278, 4.137, 23.111], [2.525, 5.545, 22.627], [0.776, 0.195, 16.61], [2.192, 4.5, 18.654], [6.028, 6.799, 24.213], [6.022, 5.548, 22.627], [7.97, 3.282, 18.998], [5.264, 1.829, 19.381], [4.05, 10.361, 17.347], [4.278, 0.256, 24.584], [4.237, 9.967, 20.81], [6.029, 8.272, 22.825], [7.486, 1.692, 17.655], [9.516, 5.549, 22.628], [6.141, 0.492, 20.565], [9.591, 5.804, 20.526], [9.528, 3.023, 22.825], [2.528, 1.55, 24.211], [9.493, 0.583, 20.492], [4.278, 5.505, 24.583], [7.803, 1.732, 20.452], [0.526, 4.306, 21.027], [0.745, 6.97, 20.868], [9.645, 4.509, 18.867], [3.821, 7.864, 16.998], [2.326, 9.54, 16.591], [5.561, 1.15, 17.412], [9.316, 9.932, 18.848], [7.64, 1.83, 13.814], [4.336, 7.276, 14.85], [8.915, 6.777, 16.374], [4.066, 3.658, 19.032], [8.133, 7.939, 14.223], [0.7, 1.625, 20.856], [7.833, 4.304, 17.061], [2.331, 9.628, 18.937], [9.702, 7.361, 19.003], [2.464, 6.141, 17.337], [0.97, 8.084, 19.436], [7.49, 8.108, 15.951], [5.386, 2.513, 12.622], [9.496, 4.737, 14.569], [6.876, 7.668, 17.725], [1.451, 10.139, 12.174], [5.991, 6.373, 15.533], [9.511, 5.045, 16.352], [6.2, 4.408, 18.881], [7.788, 9.675, 20.976], [6.009, 3.599, 14.934]]}, "structure_after_r2SCAN": {"cell_angstrom": [10.5, 10.5, 30.0], "elements": "Si O O O O O O Si O Si O O Si O Si Si O O O O O O O Si O Si Si Si O Si O O Si O Si O O O Si Si O O O O O O Si Si O O O O O O Si Si O O O O O Si Si O O O O Si O Si O Si O Hf Hf O Hf Hf Hf O O Hf Hf O O Hf Hf O Hf O O O O O O O Hf O Hf Hf O O O Hf O O O O O O Hf O O Hf O O O Hf O O O Hf O O O Hf O Hf O O O O O O O Hf Hf O Hf Hf O O O O O O Zr Zr O O Zr O Zr O O O O O Nb Nb Nb O O O O O Nb O O O", "tags": "00010101010100010110011010101001110000010110100111100011001011001011111012222121222122121121212221111221221122111111122222211221112121211221211111111111111111111111111111", "positions_angstrom": [[4.192, 7.309, 6.482], [10.113, 2.678, 7.158], [5.676, 0.878, 5.36], [3.702, 4.597, 12.358], [7.445, 2.252, 6.865], [4.209, 7.055, 12.876], [2.158, 2.069, 6.636], [6.17, 9.516, 11.354], [2.629, 6.923, 6.254], [1.498, 1.28, 12.422], [1.363, 6.406, 8.582], [2.288, 6.447, 11.094], [7.486, 5.762, 8.816], [6.693, 7.176, 8.703], [5.198, 10.013, 6.179], [8.385, 0.304, 9.988], [8.448, 8.192, 6.615], [7.779, 5.097, 10.238], [9.946, 8.439, 12.487], [10.499, 6.681, 6.214], [5.989, 3.708, 5.492], [3.707, 2.819, 10.54], [0.714, 8.353, 10.253], [3.377, 1.341, 7.432], [9.798, 2.129, 18.762], [1.363, 6.176, 6.954], [6.148, 2.405, 14.021], [5.959, 2.256, 6.242], [5.299, 10.013, 12.676], [1.162, 3.162, 7.318], [6.44, 9.789, 7.2], [8.476, 6.22, 12.419], [1.03, 6.747, 10.124], [9.67, 10.508, 10.927], [8.837, 1.728, 7.462], [5.156, 6.067, 6.122], [8.263, 9.516, 9.018], [6.666, 4.734, 7.862], [5.213, 7.354, 9.32], [9.006, 5.159, 11.321], [4.788, 8.552, 5.576], [3.441, 9.585, 14.67], [4.752, 6.176, 10.348], [4.737, 2.256, 7.342], [6.968, 0.338, 10.803], [1.644, 3.34, 8.873], [6.424, 5.077, 6.268], [4.939, 10.156, 14.249], [5.357, 1.139, 14.864], [0.378, 1.684, 13.482], [2.907, 6.19, 15.484], [8.926, 6.031, 8.133], [8.643, 1.626, 9.07], [3.774, 10.405, 6.848], [3.929, 3.011, 12.125], [8.481, 7.79, 12.66], [4.245, 7.67, 8.079], [7.83, 5.786, 5.767], [5.259, 8.742, 10.256], [1.404, 4.589, 6.631], [9.256, 3.752, 12.034], [0.222, 9.37, 11.42], [8.938, 6.659, 6.622], [8.978, 0.225, 6.85], [8.228, 9.865, 16.335], [2.813, 1.052, 8.929], [10.32, 5.809, 10.629], [2.347, 2.289, 9.851], [1.253, 1.931, 10.96], [3.75, 6.077, 11.661], [7.335, 8.475, 11.765], [8.029, 9.513, 7.408], [4.248, 5.512, 17.67], [9.504, 1.744, 24.187], [4.256, 9.577, 23.086], [0.758, 8.138, 24.61], [6.005, 1.742, 24.187], [9.383, 0.98, 17.026], [9.504, 6.993, 24.186], [4.48, 4.536, 20.861], [2.506, 8.461, 22.793], [7.754, 9.58, 23.089], [2.506, 6.99, 24.183], [2.66, 7.318, 19.207], [0.752, 5.698, 24.552], [0.755, 4.327, 23.084], [5.895, 4.794, 16.578], [7.75, 5.7, 24.559], [2.346, 0.619, 20.49], [1.254, 8.019, 17.288], [7.756, 2.892, 24.613], [5.31, 7.506, 19.904], [6.006, 3.213, 22.798], [5.794, 9.068, 15.125], [7.756, 8.142, 24.613], [4.254, 8.139, 24.612], [7.754, 4.33, 23.087], [9.609, 2.612, 15.934], [7.88, 8.581, 19.226], [6.097, 5.821, 20.521], [0.713, 9.767, 20.841], [2.505, 3.21, 22.792], [4.253, 2.889, 24.611], [9.393, 2.895, 13.846], [7.75, 0.451, 24.562], [9.493, 0.491, 22.602], [0.8, 5.422, 16.785], [2.647, 2.284, 19.4], [0.758, 2.889, 24.611], [2.501, 0.486, 22.601], [4.294, 8.781, 18.832], [7.849, 4.544, 20.854], [6.144, 9.998, 18.852], [0.825, 3.385, 19.454], [7.808, 7.067, 20.569], [4.753, 3.066, 17.111], [2.928, 1.949, 12.9], [0.756, 9.577, 23.085], [9.504, 8.465, 22.798], [6.0, 0.49, 22.601], [0.752, 0.448, 24.554], [4.255, 4.328, 23.084], [2.502, 5.736, 22.6], [0.759, 0.345, 16.659], [2.192, 4.673, 18.658], [6.005, 6.99, 24.186], [5.999, 5.739, 22.6], [7.95, 3.437, 18.971], [5.253, 1.982, 19.355], [4.027, 10.522, 17.318], [4.256, 0.447, 24.557], [4.22, 10.128, 20.782], [6.006, 8.463, 22.798], [7.472, 1.817, 17.636], [9.493, 5.74, 22.6], [6.125, 0.645, 20.529], [9.573, 5.973, 20.491], [9.505, 3.214, 22.798], [2.505, 1.741, 24.184], [9.478, 0.752, 20.469], [4.255, 5.696, 24.556], [7.778, 1.888, 20.414], [0.504, 4.479, 20.996], [0.705, 7.154, 20.866], [9.624, 4.662, 18.836], [3.786, 8.02, 17.001], [2.3, 9.69, 16.591], [5.549, 1.287, 17.369], [9.307, 10.082, 18.837], [7.663, 1.934, 13.837], [4.305, 7.406, 14.83], [8.897, 6.854, 16.291], [4.068, 3.808, 19.006], [8.088, 8.069, 14.176], [0.687, 1.796, 20.833], [7.822, 4.421, 17.018], [2.303, 9.794, 18.905], [9.69, 7.511, 18.971], [2.46, 6.279, 17.348], [0.954, 8.247, 19.417], [7.489, 8.216, 15.923], [5.406, 2.592, 12.607], [9.598, 4.81, 14.534], [6.906, 7.764, 17.706], [1.445, 10.161, 12.166], [5.962, 6.514, 15.515], [9.527, 5.127, 16.311], [6.195, 4.574, 18.851], [7.771, 9.84, 20.951], [6.02, 3.722, 14.913]]}, "run_times": ["melt and quench of 2 cells with the learned potential PET-MAD, 64 runs (170 atoms): 2,002 to 7,638 s each on 4 vCPUs (AMD EPYC, Intel Xeon).", "r²SCAN relaxation, 128 runs (170 atoms): 120 to 1,322 s each on 16 vCPUs (AMD EPYC, Intel Xeon).", "HSE06 single point, 4 runs (170 atoms): 693 to 792 s each on 16 vCPUs (AMD EPYC)."]}